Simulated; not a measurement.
{"formula": "V2Te2O9", "space_group": "P2_1/c", "property": "point defect", "of": {"defect": "interstitial H"}, "method": {"name": "HSE06 supercell at one k-point, with the atoms held where r²SCAN left them after a search in PBEsol, and corrected for its size", "program": "VASP 6.6.1, with our DFT code for the band gap and the permittivities, and pydefect 0.10.1 for the correction"}, "notes": ["Charges from +1 to −1 were calculated, in a supercell of 104 atoms whose images lie 12.0 Å apart. There, at one mean-value k-point, away from Γ, VASP relaxed eleven defect structures with PBEsol, and then, with r²SCAN, the best at each charge that the defect held. A relaxation stops, often at its first step in the second functional, once it is predicted to gain under 4 meV more in the first or 8 meV in the second, and that gain is counted. One that runs out of steps may have up to 50 meV left. The size correction (after Kumagai and Oba) uses a static permittivity of 14 to 22 by axis.", "VASP then ran HSE06 on three of the defect's structures and on the perfect cell, with the atoms held. Those are the states that were stable in r²SCAN or might become so, and the hybrid hasn't tested any other charge. The valence-band top is the perfect cell's highest level, moved by r²SCAN's step from its k-point to the true top, and the gap of 3.2 eV is HSE06's by our DFT code. These values leave out spin–orbit coupling, which hardly changes the ground state's gap.", "Only its likeliest places were calculated, so a lower one may have been missed. Only the nearest neighbours are listed, so longer bonds may be left out.", "In such a compound of V, HSE06's gap may be too wide as well as too narrow, and the levels' depths err with it.", "The remaining notes are on the crystal's structure and ground state.", "In our tests on thirteen oxides of pentavalent V, the gap in r²SCAN was from 13% narrower than the measured one to 30% wider, and more often wider."], "caution": "Some of these results are doubtful; see the notes after them.", "values": {"host_band_gap_eV": 3.23, "stable_charges": [1, 0], "transition_levels": [{"charges": "+1/0", "above_valence_band_eV": 1.64, "below_conduction_band_eV": 1.6}]}, "structure": {"cell": {"a": 7.23, "b": 9.583, "c": 10.112, "beta": 93.96}, "sites": [["V", "4e", -0.0012, 0.249, 0.0397], ["V", "4e", 0.2915, 0.537, 0.2645], ["Te", "4e", 0.1377, 0.0205, 0.2881], ["Te", "4e", 0.4565, 0.2207, 0.5623], ["O", "4e", 0.0727, 0.6378, 0.57], ["O", "4e", 0.0611, 0.6394, 0.3058], ["O", "4e", 0.0951, 0.0601, 0.6739], ["O", "4e", 0.1695, 0.1512, 0.4292], ["O", "4e", 0.1906, 0.6417, 0.9498], ["O", "4e", 0.2435, 0.1963, 0.125], ["O", "4e", 0.3472, 0.0422, 0.8983], ["O", "4e", 0.4081, 0.7024, 0.2802], ["O", "4e", 0.4452, 0.0418, 0.6433]], "relaxed_in": "r²SCAN", "starting_structure": "a measured one from the Crystallography Open Database"}, "ground_state": {"method": "r²SCAN", "program": "our DFT code", "energy_above_hull_meV_per_atom": 0, "magnetic_order": "none"}, "notes_on_the_results": {"notes": ["As the Fermi level rises through the gap, the defect's charge goes from +1 to 0. (+1/0) lies 1.64 eV above the valence-band top and 1.60 eV below the conduction-band bottom. No negative state was found to be stable in the gap.", "Counting from the valence-band top, the study from r²SCAN's energies, in the same gap, has (+1/0) at 2.10 eV.", "At a charge of +1, it has 1 O at 0.99 Å. At a charge of 0, with one unpaired electron and 88% of the atoms' spin on one V, it has 1 O at 0.98 Å.", "At a charge of 0, HSE06 leaves a force of 1.0 eV/Å, net of any in the perfect cell, on an atom, so that state might gain up to some tenths of an eV by relaxing.", "In r²SCAN the lowest state at a charge of −1 came from the proton's own structure, and lies 0.31 eV below the best from the other starting structures. From +1 to that state the H stays bonded to O, and the highest filled orbital then has its largest share, 23%, on one V."], "on_the_method": {"known_error": "This sort of defect wasn't checked systematically, but donors' levels deeper than 0.1 eV were 0.3 eV from measured ones on average, and anion vacancies' 0.5 eV."}}, "run_times": {"this_property": ["Our DFT code, r²SCAN single point (52 atoms, 16 k-points): 13 s on 16 vCPUs (AMD EPYC).", "Our DFT code, HSE06 single point with band energies (52 atoms, 16 k-points, bands at 3 k-points): 6.9 min on 32 vCPUs (AMD EPYC).", "Our DFT code, r²SCAN single point with band energies (52 atoms, 36 k-points, bands at 4 k-points): 22 s on 16 vCPUs (AMD EPYC).", "Our DFT code, r²SCAN DFPT Γ-point phonons, permittivity and Born charges with their ground state (52 atoms, 24 k-points, further k-points of its own for the field's response): 5.8 min on 16 vCPUs (AMD EPYC).", "pydefect, finite-size charge corrections, 14 runs: 2 to 4 s each on 4 vCPUs (AMD EPYC), summing to 37 s.", "Its runs, timed or not, include those on the perfect crystal, and the semilocal search for the defect's structures."]}}